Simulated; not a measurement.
{"formula": "TlCrSeO6", "space_group": "P312", "property": "band gap", "method": {"name": "HSE06, without phonons or spin–orbit coupling", "program": "dft", "known_error": "In our tests on 44 magnetic insulators of 3d metals, HSE06 missed the measured gap, mostly an edge of absorption, by 0.7 eV on average, and was usually too wide."}, "notes": ["Whether the gap is direct is judged in the zone of the magnetic cell, which is twice as large as the crystal's primitive cell and folds its bands.", "Spin–orbit coupling, which is left out, may narrow this gap.", "In our tests on 202 insulators with thallium, it took 0.15 eV off the gap in the median, and up to 1.0.", "HSE06 can hold up moments and open a false gap in a compound that is really a metal, as many with one d electron or a mixed valence are.", "HSE06 with spin–orbit coupling isn't set up here for magnets.", "The remaining notes are on the crystal's structure and ground state.", "Without a U, r²SCAN can turn an insulating oxide or halide with moments into a metal.", "r²SCAN can give a metal moments that are too large, or that the real one lacks, and can choose the wrong order."], "caution": "The crystal's structure or ground state is in some doubt; see the notes after the results.", "structure": {"cell": {"a": 4.987, "c": 4.723}, "sites": [["Tl", "1a", 0, 0, 0], ["Cr", "1d", "1/3", "2/3", 0.5], ["Se", "1f", "2/3", "1/3", 0.5], ["O", "6l", 0.3809, 0.019, 0.7163]], "relaxed_in": "r²SCAN", "starting_structure": "a calculated one from the Alexandria database"}, "values": {"band_gap_eV": 1.04, "gap_type": "indirect", "least_direct_gap_eV": 1.18, "band_gap_with_spin_orbit_eV": null}, "ground_state": {"method": "r²SCAN", "program": "dft", "energy_above_hull_meV_per_atom": 83, "band_gap_eV": 0.0, "band_gap_with_spin_orbit_eV": 0.0, "magnetic_order": "antiferromagnetic"}, "notes_on_the_results": {"notes": ["The structure was relaxed as a metal's, since r²SCAN leaves it no gap.", "The remaining notes are on the crystal's structure and ground state.", "A non-collinear magnetic order, of which none was calculated, is likely to be lower."]}, "run_times": {"this_property": ["HSE06 single point with band energies (18 atoms, 90 k-points, bands at 4 k-points, spin-polarised): 2.1 min on 16 vCPUs (Intel Xeon)."]}}